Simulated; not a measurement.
{"fragment": "Al(C2H5)3F", "formula": "AlC6H15F", "face": "IrAl(110)", "about": "Part of a network of reactions for the thermal atomic layer deposition of IrAl on itself. The slab was cut from the crystal at rev-vdW-DF2's lattice (a = 3.006 Å), and is 6.5 Å thick, with its lowest 50% of atoms held and Al and Ir outermost. In rev-vdW-DF2 it had the lowest surface energy, by only 1 to 3%, of 8 endings of 5 low-index faces that aren't polar, each in its smallest cell, at chemical potentials midway between those of the film's equilibria with its two neighbouring solids. In rev-vdW-DF2's tests of this slab with Cl, CO and an adatom, a finer k-mesh than the energies' moved an energy of adsorption by up to 0.04 eV (2.2%), a wider cell (where the site was the same) by 0.02 eV (1.0%), and more held layers by 0.08 eV (4.1%), where the percentages are of those energies' mean size.", "method": "Plane-wave PAW DFT. rev-vdW-DF2 made the structures and vibrations, from starts that learned potentials proposed, and r²SCAN+rVV10, optB88-vdW and RPBE are single points on those structures. optB88-vdW is close kin to rev-vdW-DF2, so their agreement shows little, and RPBE has no dispersion, so it binds large fragments too weakly. A star marks what is adsorbed. Each fragment is alone in its cell on a clean face, where a film that grows is crowded and rough. Energies are electronic, with no zero-point energy unless they say so. The slab is Al32Ir32, with its lowest 32 atoms held, in a cell of 1.02 nm² by 25 Å, with a dipole correction. Its k-mesh is 2×2 shifted for structures and 3×3 for energies, which are extrapolated from a Gaussian smearing of 0.2 eV. Each energy had a search for lower electronic states. rev-vdW-DF2's also tested for a magnet, and the other methods have spin only where it found one. Free molecules and solids were relaxed in rev-vdW-DF2 too, in cells and meshes of their own, and each method has one cutoff for them and the slab. Atoms count as bonded within 1.22 times the sum of their covalent radii plus 0.1 Å, and hollows of different stacking aren't told apart. Wavenumbers are with the slab held still, so by the reduced mass the stretch of a bond to one of its atoms is too low, by up to about half where that atom is much the lighter.", "search": "The learned potential PET-MAD relaxed 112 starts, which were made by docking it at random sites. It then tried 96 changes to the lowest. Another learned potential relaxed 144 more starts. DFT relaxed 3 of the proposed structures.", "known_errors": ["Against 9 binding energies of H, O and small molecules on Ru, Rh and Ir, derived from measurements, the mean absolute error was 0.33 eV (29% of the mean size) in rev-vdW-DF2, 0.49 (43%) in r²SCAN+rVV10, 0.33 (29%) in optB88-vdW and 0.29 (25%) in RPBE. In rev-vdW-DF2, all of them were too strong. RPBE's error is mostly that of NH₃ and two alkanes, which it binds too weakly or not at all. In rev-vdW-DF2, 7 differences between them of over 0.2 eV (0.61 on average) were 25% off, and 100% had the right sign. So rev-vdW-DF2 missed our pass mark (0.2 eV and 25%, with differences under 50% off and 85% right in sign). Trends between faces are barely tested. No measured case had a halogen, a precursor or a large ligand, or was on Mo or a compound.", "In all 26 whole reactions that were checked against tabulated enthalpies (of metal halides, carbonyls and RuO₄), all four methods put the way from the gaseous precursor to the film too far uphill, by a mean 1.6 to 1.9 eV a molecule (47% to 57% of the mean size). Their spread doesn't show this error, and how it's shared among the steps is unknown.", "A random 75 early fragments were searched again, about three times as hard and from another seed. In rev-vdW-DF2 that found a state over 0.1 eV lower (3% of a mean formation energy) in 6 of them, by at most 0.8 eV. The larger ones among them had had about 50 to 65 starts on PET-MAD, where later ones have 112."], "first_starts_that_became_something_else_on_PET-MAD": {"Al(C2H5)2F* + C2H5*": 36, "Al(C2H5)3* + F*": 11, "Al(C2H5)F* + 2 C2H5*": 4}, "formation_energy_eV": {"reaction": "Al(solid) + 6 CH4(g) + HF(g) → Al(C2H5)3F* + 5 H2(g)", "rev-vdW-DF2": 1.07, "r²SCAN+rVV10": 1.01, "optB88-vdW": 0.86, "RPBE": 3.77, "range": "2.91 eV, 173% of their mean size (0.21 eV without RPBE)", "signs": "agree"}, "in_rev-vdW-DF2": {"bonded": "Al to 2 Al and 2 Ir; C to 1 Al and 1 Ir; H to 1 Al; C to 1 Ir; F to 1 Al", "bonds_to_the_slab_Å": {"Al1–Ir(s)": [2.54, 2.56], "Al1–Al(s)": [2.82, 3.02], "C2–Ir(s)": [2.28], "C2–Al(s)": [2.54], "H3–Al(s)": [2.03], "C9–Ir(s)": [2.27], "F23–Al(s)": [1.9]}, "own_bonds_Å": {"C2–C5": 1.53, "Al1–C9": 2.41, "C9–C12": 1.53, "Al1–C16": 1.99, "C16–C19": 1.54, "Al1–F23": 1.86}, "bader_charge_e": -0.1, "bader_charges_e": {"Al1": 2.21, "C2": -0.23, "C5": 0.02, "C9": -0.27, "C12": 0.01, "C16": -0.64, "C19": 0.03, "F23": -0.94}, "work_function_eV": {"clean": 5.22, "with_it": 4.46}, "d_band_centre_of_the_bonded_atoms_when_clean_eV": -1.69, "largest_move_of_a_slab_atom_Å": 0.31, "poses_and_their_eV_above_it_on_the_structures_mesh": [["Al to 2 Al and 2 Ir; C to 1 Al and 1 Ir; H to 1 Al; C to 1 Ir; F to 1 Al", 0.0], ["Al to 2 Al and 2 Ir; C to 1 Ir (×2); F to 1 Al", 0.0]], "structure_Å": "Al1 0.00 0.00 1.99; C2 -0.84 -2.46 1.98; H3 -0.29 -3.44 1.90; H4 -0.17 -2.01 2.72; C5 -2.15 -2.79 2.69; H6 -2.76 -3.51 2.11; H7 -1.94 -3.25 3.67; H8 -2.77 -1.90 2.86; C9 1.36 1.98 2.15; H10 2.37 2.41 2.03; H11 1.57 1.16 2.86; C12 0.50 3.05 2.85; H13 -0.58 2.84 2.83; H14 0.65 4.04 2.37; H15 0.81 3.16 3.90; C16 -0.93 0.29 3.72; H17 -0.31 0.94 4.36; H18 -0.96 -0.68 4.25; C19 -2.36 0.86 3.65; H20 -3.03 0.24 3.03; H21 -2.82 0.94 4.65; H22 -2.39 1.87 3.20; F23 1.58 -0.98 2.08; Al(s) -1.83 1.27 -0.06; Al(s) 1.80 -1.23 0.21; Ir(s) -1.01 -1.30 0.02; Ir(s) 0.82 1.39 0.03; Al(s) -0.03 -3.69 -0.10"}, "run_times": ["a search for a fragment's poses with the learned potential PET-MAD (87 atoms): 823 s on 16 vCPUs (Intel Xeon).", "relaxations with a learned potential, and not DFT (87 atoms): 44 s on one shared H100.", "rev-vdW-DF2 relaxation of a slab, 4 runs (64 to 87 atoms): 18 to 240 s each on 16 vCPUs (AMD EPYC, Intel Xeon).", "rev-vdW-DF2 single point on a slab, with a search for lower electronic states, 4 runs (64 to 87 atoms): 13 to 544 s each on 16 vCPUs (AMD EPYC, Intel Xeon).", "r²SCAN+rVV10 single point on a slab, with a search for lower electronic states, 2 runs (64 to 87 atoms): 79 to 133 s each on 16 vCPUs (AMD EPYC, Intel Xeon).", "optB88-vdW single point on a slab, with a search for lower electronic states, 2 runs (64 to 87 atoms): 30 to 123 s each on 16 vCPUs (AMD EPYC, Intel Xeon).", "RPBE single point on a slab, with a search for lower electronic states, 2 runs (64 to 87 atoms): 19 to 26 s each on 16 vCPUs (AMD EPYC).", "rev-vdW-DF2 force constants of an adsorbate by finite differences in the DFT code, 4 runs (87 atoms): 335 to 453 s each on 16 vCPUs (AMD EPYC)."]}